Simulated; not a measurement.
{"formula": "NaInPaBr6", "space_group": "P-31c", "property": "band gap", "method": {"name": "HSE06, without phonons or spin–orbit coupling", "program": "dft", "known_error": "We have no test on such magnets, and in our tests on four magnetic dioxides of actinides HSE06 missed the measured gap by 0.3 eV on average."}, "notes": ["The least direct gap is taken within one spin.", "HSE06's band edges were sought on its k-mesh, at points where the ground state's bands lie at or near their edges, and where its own levels pointed to a narrower gap. So a place that symmetry doesn't fix is usually taken from those bands, and is only rough.", "Spin–orbit coupling, which is left out, splits a partly filled f shell, and may change this gap markedly.", "Coordinates of k are in the reciprocal axes of the conventional cell.", "The remaining notes are on the crystal's structure and ground state.", "Few compounds of Pa have been made, so a missing competing phase is likelier than usual.", "A partly filled 5f shell has several states in r²SCAN, and a calculation can end in one that is up to 0.1 eV per atom above the lowest, with another gap and another ranking of the magnetic orders.", "r²SCAN puts the filled 5f levels of protactinium too high and the empty ones too low, so the real gap may be much wider than r²SCAN's, as it was by 1.5 to 2 eV in our tests of three dioxides.", "r²SCAN+rVV10 can choose the wrong magnetic order, or give one to a crystal that really has none."], "caution": "The crystal's structure or ground state is in some doubt; see the notes after the results.", "values": {"band_gap_eV": 3.13, "gap_type": "indirect", "valence_top_at": "Γ", "conduction_bottom_at": "near k = (0.33, 0.33, 0.33)", "least_direct_gap_eV": 3.25, "least_direct_gap_at": "Γ", "band_gap_with_spin_orbit_eV": null}, "structure": {"cell": {"a": 7.417, "c": 13.499}, "sites": [["Na", "2c", "1/3", "2/3", 0.25], ["In", "2b", 0, 0, 0], ["Pa", "2d", "2/3", "1/3", 0.25], ["Br", "12i", 0.0128, 0.3711, 0.6295]], "relaxed_in": "r²SCAN+rVV10", "starting_structure": "a calculated one from the Alexandria database"}, "ground_state": {"method": "r²SCAN+rVV10", "program": "dft", "energy_above_hull_meV_per_atom": 22, "band_gap_eV": 1.22, "band_gap_with_spin_orbit_eV": 0.96, "magnetic_order": "ferromagnetic", "kind_of_order_is_decided_in_this_method": false}, "notes_on_the_results": {"notes": ["Both edges belong to the majority spin.", "HSE06 with spin–orbit coupling isn't set up here for magnets. The change that the coupling makes in r²SCAN+rVV10 would leave a gap of 2.87 eV, but what it does to this partly filled shell there needn't hold in HSE06.", "The remaining notes are on the crystal's structure and ground state.", "The ground state's moments on protactinium are the spins alone, without the orbital moments that spin–orbit coupling brings. The real moments on protactinium, and their order, may be quite different, or they may vanish.", "The magnetic order is undecided, since the lowest states are too close to rank with confidence. The spins lie 7.4 Å or more apart and hardly couple, so they would be paramagnetic at all but the lowest temperatures."]}, "run_times": {"this_property": ["HSE06 single point with band energies (18 atoms, 12 k-points, bands at 3 k-points, spin-polarised): 4.1 min on 16 vCPUs (Intel Xeon).", "HSE06 single point with band energies (18 atoms, 12 k-points, bands at 3 k-points, spin-polarised): 3.7 min on 32 vCPUs (Intel Xeon).", "PBEsol+U single point, 2 runs (18 atoms, 2×2×2 k-mesh, spin-polarised): 23 s each on 4 vCPUs (Intel Xeon).", "PBEsol+U search for the lowest filling of the orbitals (18 atoms, 2×2×2 k-mesh, spin-polarised, light settings): 16 s on 4 vCPUs (Intel Xeon).", "Together these used 3.1 vCPU-hours."]}}